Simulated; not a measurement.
{"formula": "K2YGaCl6", "space_group": "R3", "property": "refractive index and optical absorption", "method": {"name": "r²SCAN+rVV10 by independent particles, moved to HSE06's gap, without excitons, local fields, phonons or spin–orbit coupling", "program": "dft", "known_error": "In our tests on 54 crystals with direct gaps over 1.2 eV, it missed the refractive index measured below the gap by 3% on average, while Abbe numbers were about a quarter too high, and absorption near the edge was often only half the measured."}, "notes": ["The onsets rest on HSE06's gap, which is too narrow in such halides, and leave out excitons, which lower a real edge and so take back part of that error. In our tests on five, that gap lay from 1.5 eV under the measured edge of absorption to 0.3 above it.", "Coordinates of k are in the reciprocal axes of the conventional cell.", "The remaining notes are on the crystal's structure and ground state.", "The gap of a halide in r²SCAN+rVV10 is typically 25 to 35% too narrow, by our tests."], "structure": {"cell": {"a": 7.576, "c": 18.361}, "sites": [["K", "3a", 0, 0, 0], ["K", "3a", 0, 0, 0.488], ["Y", "3a", 0, 0, 0.7107], ["Ga", "3a", 0, 0, 0.2187], ["Cl", "9b", 0.0136, 0.4069, 0.4529], ["Cl", "9b", 0.0772, 0.7051, 0.2894]], "relaxed_in": "r²SCAN+rVV10", "starting_structure": "a calculated one from the Alexandria database"}, "values": {"refractive_index_at_long_wavelengths": 1.74, "electronic_permittivity": 3.01, "refractive_index_at_589_nm": 1.78, "refractive_index_at_589_nm_by_polarisation": {"across c": 1.78, "along c": 1.76}, "birefringence_at_long_wavelengths": 0.017, "birefringence_at_589_nm": 0.018, "abbe_number": 26, "onset_of_direct_absorption_at_1_per_μm_eV": 4.71, "onset_above_band_gap_eV": 0.05, "onset_of_direct_absorption_at_10_per_μm_eV": 4.84, "direct_absorption_at_589_nm_per_μm": 0, "efficiency_of_an_ideal_solar_cell_0.5_μm_thick_by_direct_absorption_percent": 0.0}, "ground_state": {"method": "r²SCAN+rVV10", "program": "dft", "energy_above_hull_meV_per_atom": 98, "magnetic_order": "none"}, "notes_on_the_results": {"notes": ["Every transition is moved up by 0.68 eV, which makes the least direct gap 4.71 eV, as in HSE06. The band gap in HSE06 is 4.66 eV, and without phonons nothing is absorbed between the two.", "The transition across r²SCAN+rVV10's least direct gap, at the zone-boundary point k = (0.5, 0, 0.5), is allowed: its Kane energy 2|p|²/m is 1.34 eV, as a mean over polarisations (0.61 across c and 2.8 along c).", "The polarisations' onsets lie close together: their spread, from where one reaches 1 per μm to where all do, is 0.01 eV.", "Up to 12 eV, the mean ε₂, smoothed by 0.1 eV, has 5 peaks, of which the lowest in energy and the most prominent are 2.8 at 5.2 eV, 1.8 at 6.2 eV, 3.9 at 6.9 eV and 3.5 at 10.3 eV."]}, "run_times": {"this_property": ["HSE06 single point with band energies (10 atoms, 16 k-points, bands at 2 k-points): 12 s on 16 vCPUs (Intel Xeon).", "r²SCAN+rVV10 single point with independent-particle optics (10 atoms, 4×4×4 k-mesh, 101 bands, k·p interpolation between the k-points): 49 s on 4 vCPUs (Intel Xeon).", "r²SCAN+rVV10 single point with independent-particle optics (10 atoms, 4×4×4 k-mesh, 1 k-point for the optics, 31 empty bands): 43 s on 4 vCPUs (Intel Xeon).", "Together these used 9.3 vCPU-minutes."]}}